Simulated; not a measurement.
{"formula": "Na4FeU3N8", "space_group": "C2/m", "property": "magnetic ordering temperature, exchange couplings and magnons", "method": {"name": "r²SCAN fit to collinear orders' energies, with a classical Monte Carlo", "program": "The DFT code and UppASD 6.0.2", "known_error": "On insulators in our tests, it came within a quarter of the measured ordering temperature for 8 of 17, and was mostly too high."}, "notes": ["These values belong to the calculated collinear order, which may well not be the real one, and another order would have others.", "The couplings are from the energies of collinear orders, with the relaxed crystal held. 15 runs were made, in cells of up to 64 atoms. The k-meshes have 24 to 48 points.", "The model leaves out anisotropy, which can hold a collinear order against a small gain.", "The Curie–Weiss temperature is much rougher than an ordering temperature, and can have the wrong sign where couplings compete.", "A coupling's neighbours are the number of such pairs that an atom of its first site has, on average.", "With the same couplings, quantum spins S would have mean-field and Curie–Weiss temperatures (S + 1)/S times as large as these classical ones.", "For Cr, Mn, Fe and Ni, r²SCAN's couplings are about 1.2 to 2.2 times too strong (judging by Alaei et al., arXiv:2504.15764). Classical spins order too low, which partly hides that in the temperature.", "The values leave out spin–orbit coupling.", "The remaining notes are on the crystal's structure and ground state.", "One of its competing phases is an azide, and r²SCAN makes azides too stable beside N₂. So an azide can seem stable though the real one would release energy by giving off N₂.", "In our tests against measurement, r²SCAN bound U₂N₃ too strongly, by 0.12 to 0.15 eV per atom, though it had UN's formation energy right.", "The ground state's band edges weren't searched for again with spin–orbit coupling, so its gap with that may be too wide. The ground state's two gaps alone don't show whether spin–orbit coupling has inverted the bands.", "r²SCAN can choose the wrong magnetic order, or give one to a crystal that really has none."], "caution": "Some of these results are doubtful; see the notes after them.", "values": {"neel_temperature_K": null, "mean_field_temperature_K": null, "curie_weiss_temperature_K": -47, "model_keeps_the_order": false, "magnon_bandwidth_meV": null, "mean_spins_with_what_they_induce_μB": {"Fe": 4.0}, "chief_couplings": [{"pair": "Fe–Fe", "distance_Å": 6.74, "neighbours": 4, "spins": "opposed", "J_meV": -2.21}, {"pair": "Fe–Fe", "distance_Å": 6.79, "neighbours": 4, "spins": "opposed", "J_meV": -0.05}, {"pair": "Fe–Fe", "distance_Å": 7.03, "neighbours": 2, "spins": "parallel", "J_meV": -1.57}]}, "structure": {"cell": {"a": 11.515, "b": 7.027, "c": 6.918, "beta": 126.36}, "sites": [["Na", "2a", 0, 0, 0], ["Na", "2b", 0, 0.5, 0], ["Na", "4e", 0.25, 0.25, 0], ["Fe", "2c", 0, 0, 0.5], ["U", "2d", 0, 0.5, 0.5], ["U", "4f", 0.25, 0.25, 0.5], ["N", "4i", 0.2234, 0, 0.67], ["N", "4i", 0.2728, 0, 0.3075], ["N", "8j", 0.0288, 0.275, 0.3068]], "relaxed_in": "r²SCAN", "starting_structure": "a calculated one from the Alexandria database"}, "ground_state": {"method": "r²SCAN", "program": "dft", "energy_above_hull_meV_per_atom": 47, "magnetic_order": "antiferromagnetic"}, "notes_on_the_results": {"notes": ["They are fitted to E = −Σ J e·e over pairs of unit vectors, so a positive J favours parallel spins. There are 5 couplings, out to 9.3 Å, which take in those of longer bonds. Of the couplings, 2 are too small to tell from none, and taken as none. The fit misses the energies by 0.05 meV per spin, where those energies span 9.0 meV per spin.", "All of one atom's couplings add up to: Fe +5.87 meV. In such a sum each counts as positive where it favours this order. In the model, parallel spins lie 9.0 meV per spin above this order, with the structure held.", "Cooled in UppASD, the model ends in a spiral or canted state, 0.25 meV per spin below this order. That gain is 7.9% of the cooled state's energy. In that state the Fe–Fe pairs at 6.74 Å that are opposed in this order have a mean cosine of −0.71, and the Fe–Fe pairs at 7.03 Å that are parallel in this order have a mean cosine of 0.00.", "In a classical Monte Carlo (UppASD) the cooled state orders at 8.8 K, against 25 K in mean field. Since that state isn't the collinear order that was calculated, neither of its temperatures is given as a value.", "The remaining notes are on the crystal's structure and ground state.", "The crystal's relaxation began in space group R-3m with 16 atoms in the primitive cell, and didn't keep that symmetry.", "Calculated moments can open a gap as narrow as this crystal's in one that is really a metal, as r²SCAN's do in TaSe₂, though a real gap may also be wider."]}, "run_times": {"this_property": ["r²SCAN single point, 15 runs (spin-polarised): from 26 s to 2.8 min (both of those: 64 atoms, 24 k-points) on 16 vCPUs, summing to 16 min.", "UppASD, classical Heisenberg Monte Carlo temperature scan with the model's ground state (2 spins and 10 couplings per cell, supercells of some thousands of spins): 26 s on 16 vCPUs (AMD EPYC).", "Together these used 4.5 vCPU-hours."]}}